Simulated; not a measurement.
{"formula": "C2H6N2S", "space_group": "P-1", "property": "band gap under pressure", "method": {"name": "r²SCAN+rVV10, from cells of slightly less and more volume with the shape and atoms relaxed, at 0 K", "program": "dft", "known_error": "In our tests of r²SCAN on nine mostly stiff crystals without moments, the gap's dE/d ln V was on average 1.0 eV from the measured one and its dE/dP 7 meV per GPa, though a soft crystal's error per GPa can be many times that."}, "notes": ["Its molecules, chains or layers are only weakly bound to one another, so the modulus, and any slope per GPa, is rough.", "The remaining notes are on the crystal's structure and ground state.", "In a crystal of molecules, the gap in r²SCAN+rVV10 was typically 35 to 45% narrower than by G₀W₀ in our tests."], "caution": "Some of these results are doubtful; see the notes after them.", "values": {"gap_slope_with_pressure_meV_per_GPa": -108, "gap_slope_with_log_volume_eV": 1.24, "least_direct_gap_slope_with_log_volume_eV": 0.7, "hydrostatic_bulk_modulus_GPa": 11.4}, "structure": {"cell": {"a": 7.581, "b": 7.692, "c": 7.71, "alpha": 77.58, "beta": 74.37, "gamma": 82.14}, "sites": [["C", "2i", 0.1954, 0.2165, 0.0385], ["C", "2i", 0.1936, 0.5558, 0.6097], ["C", "2i", 0.2666, 0.1078, 0.748], ["C", "2i", 0.2872, 0.5835, 0.2723], ["H", "2i", 0.0105, 0.164, 0.896], ["H", "2i", 0.0727, 0.2235, 0.15], ["H", "2i", 0.0807, 0.4705, 0.6734], ["H", "2i", 0.1841, 0.6595, 0.6893], ["H", "2i", 0.111, 0.7593, 0.4059], ["H", "2i", 0.2489, 0.3485, 0.9909], ["H", "2i", 0.2977, 0.1216, 0.0921], ["H", "2i", 0.3238, 0.4758, 0.6104], ["H", "2i", 0.339, 0.324, 0.3988], ["H", "2i", 0.4603, 0.3839, 0.1715], ["H", "2i", 0.4947, 0.1473, 0.8297], ["H", "2i", 0.4603, 0.9343, 0.373], ["N", "2i", 0.1464, 0.1553, 0.8942], ["N", "2i", 0.1908, 0.6424, 0.4236], ["N", "2i", 0.3785, 0.4219, 0.2877], ["N", "2i", 0.4457, 0.1098, 0.7336], ["S", "2i", 0.1904, 0.0508, 0.5789], ["S", "2i", 0.298, 0.7183, 0.0617]], "relaxed_in": "r²SCAN+rVV10", "starting_structure": "a measured one from the Crystallography Open Database"}, "ground_state": {"method": "r²SCAN+rVV10", "program": "dft", "energy_above_hull_meV_per_atom": 81, "band_gap_eV": 4.07, "magnetic_order": "none"}, "notes_on_the_results": {"notes": ["With 2% less and more volume (steps of 0.02 in ln V), and the shape and atoms relaxed, the pressure changes by +0.25 and −0.21 GPa, which is a bulk modulus of 11.4 GPa. Each 1% of volume changes a by 0.23%, b by 0.05% and c by 0.72%, and the angles too.", "The r²SCAN+rVV10 gap changes by −23 meV when squeezed and by +27 meV when stretched, so dE/d ln V is 1.24 eV and dE/dP is −108.3 meV per GPa.", "The least direct gap changes by −12 meV when squeezed and by +16 meV when stretched, so its dE/d ln V is 0.70 eV and its dE/dP is −61.3 meV per GPa.", "A slope of under 1 eV in the volume is within the method's error, so even its sign is unsure."]}, "run_times": {"this_property": ["r²SCAN+rVV10 relaxation in a fixed cell, 11 runs (44 atoms, 96 k-points): from 14 s (1 step) to 82 s (9 steps) on 16 vCPUs, summing to 7.7 min.", "r²SCAN+rVV10 single point with band energies, 3 runs (44 atoms, 3×3×3 k-mesh): from 11 s to 34 s (both of those: bands at 51 k-points) on 16 vCPUs, summing to 58 s.", "Together these used 2.3 vCPU-hours."]}}